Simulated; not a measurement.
{"formula": "Tl4Tb3TmS8", "space_group": "R-3m", "property": "refractive index and optical absorption", "method": {"name": "r²SCAN+rVV10 by independent particles, moved to HSE06's gap, without excitons, local fields, phonons or spin–orbit coupling", "program": "our DFT code", "known_error": "We have no test with 4f electrons held in the core, and in our tests on 54 other crystals with direct gaps over 1.2 eV, it missed the refractive index measured below the gap by 3% on average."}, "notes": ["If p, d or f levels of Tl form a band edge, spin–orbit coupling mixes them, which can brighten a weak or forbidden transition, though not one that parity forbids, and can shrink the spread between polarisations. The 4f electrons of Tb and Tm are held in the core, so every transition from or to them is missing, and the real crystal can absorb light below these onsets.", "Spin–orbit coupling, which is left out, narrows the band gap by an estimated 0.14 eV, and may move the onsets by as much.", "The onsets share the error of HSE06's gap. In our tests on six semiconductors with 4f electrons in the core, HSE06's gap was narrower than the measured one, mostly an edge of absorption, by 0.35 eV on average and by up to 0.6.", "Coordinates of k are in the reciprocal axes of the conventional cell.", "The remaining notes are on the crystal's structure and ground state.", "Tb and Tm are calculated as trivalent, with their 4f electrons held in the core, so those moments and levels are left out. Their PAW files are pslibrary's, regenerated with an added f projector that was set by agreement with VASP.", "Tm's empty 4f level may really lie below the conduction band, and narrow the gap.", "The gap in r²SCAN+rVV10 is typically 20 to 30% too narrow, by our tests.", "With spin–orbit coupling a gap in r²SCAN+rVV10 is usually too narrow, so it needn't be nearer the real one than the gap without.", "The ground state's values with spin–orbit coupling are our DFT code's without it, plus the changes that VASP finds in r²SCAN, since our DFT code can't add it with our PAW files that hold 4f electrons in the core."], "caution": "The crystal's structure or ground state is in some doubt; see the notes after the results.", "structure": {"cell": {"a": 7.971, "c": 22.375}, "sites": [["Tl", "3a", 0, 0, 0], ["Tl", "9e", 0.5, 0, 0], ["Tb", "9d", 0.5, 0, 0.5], ["Tm", "3b", 0, 0, 0.5], ["S", "6c", 0, 0, 0.2338], ["S", "18h", 0.1645, 0.8355, 0.5665]], "relaxed_in": "r²SCAN+rVV10", "starting_structure": "a calculated one from the Alexandria database"}, "values": {"refractive_index_at_long_wavelengths": 2.59, "electronic_permittivity": 6.69, "refractive_index_at_589_nm": 2.76, "refractive_index_at_589_nm_by_polarisation": {"across c": 2.73, "along c": 2.83}, "birefringence_at_long_wavelengths": 0.077, "birefringence_at_589_nm": 0.096, "abbe_number": null, "onset_of_direct_absorption_at_1_per_μm_eV": 3.23, "onset_above_band_gap_eV": 1.22, "onset_of_direct_absorption_at_10_per_μm_eV": 3.72, "direct_absorption_at_589_nm_per_μm": 0, "efficiency_of_an_ideal_solar_cell_0.5_μm_thick_by_direct_absorption_percent": 1.7}, "ground_state": {"method": "r²SCAN+rVV10", "program": "our DFT code", "energy_above_hull_meV_per_atom": 1, "magnetic_order_without_4f_moments": "none"}, "notes_on_the_results": {"notes": ["Every transition is moved up by 0.43 eV, which makes the least direct gap 2.28 eV, as in HSE06. The band gap in HSE06 is 2.01 eV, and without phonons nothing is absorbed between the two. The calculated cell is nearly 4 copies of a smaller one, whose bands it folds together, so the least direct gap here may be an indirect gap of that smaller cell.", "The transition across r²SCAN+rVV10's least direct gap, at the zone-boundary point k = (0, 0, 1.5) in this cell's folded zone, is forbidden or nearly so: its Kane energy 2|p|²/m is under 0.01 eV. The first transition at that point whose mean Kane energy is 1 eV or more lies 0.91 eV higher.", "Direct absorption that is under 1 per μm, but can still matter in a thick piece, begins at the least direct gap of 2.28 eV.", "Some polarisation reaches 1 per μm at 3.20 eV, and at 3.32 eV all of them do, a spread of 0.12 eV. By axis, it is first reached at 3.32 eV across c and 3.20 eV along c.", "Up to 9 eV, the mean ε₂, smoothed by 0.1 eV, has a peak of 16 at 4.6 eV.", "The mean index rises by 0.1508 from 656 to 486 nm, for an Abbe number of 11.7, which doesn't count, since the crystal absorbs at or near those wavelengths.", "Sunlight (AM1.5G) offers 14.4 mA/cm² above the band gap of 2.01 eV, of which a film 500 nm thick on a mirror, with no reflection at its front, absorbs 1.1 by direct transitions. With only the radiative loss of a perfect absorber with that gap, a film's efficiency would be 1.7%.", "The remaining notes are on the crystal's structure and ground state.", "The ground state's band edges weren't searched for again with spin–orbit coupling, so its gap with that may be too wide."]}, "run_times": {"this_property": ["Our DFT code, HSE06 single point with band energies (16 atoms, 25 k-points, bands at 1 k-point): 95 s on 16 vCPUs (Intel Xeon).", "Our DFT code, r²SCAN+rVV10 single point with independent-particle optics (16 atoms, 50 k-points, 167 bands, k·p interpolation between the k-points): 2.1 min on 4 vCPUs (Intel Xeon).", "Our DFT code, r²SCAN+rVV10 single point with independent-particle optics (16 atoms, 50 k-points, 1 k-point for the optics, 49 empty bands): 50 s on 4 vCPUs (Intel Xeon).", "Together these used 37 vCPU-minutes."]}}